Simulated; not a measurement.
{"formula": "RbAuO", "space_group": "I4/mmm", "property": "electric field gradients and quadrupole couplings", "method": {"name": "r²SCAN", "program": "dft", "known_error": "These runs use's own PAW data, which differ from the ground state's."}, "notes": ["The gradients are for atoms at rest. Vzz is the tensor's principal value of largest size. A coupling is the size of eQVzz/h, for the isotope's tabulated quadrupole moment Q (Stone, IAEA, INDC(NDS)-0833, 2021).", "Spin–orbit coupling is left out, which can move the gradients at and beside Au. In our tests it moved some heavy elements' by next to nothing, and Bi's in Bi₂Se₃ by over half.", "The remaining notes are on the crystal's structure and ground state.", "In our tests on compounds of Rh, Ir, Pd, Pt or Au with oxygen or a halogen, the gap in r²SCAN was typically 30 to 50% narrower than HSE06's, which may itself be too wide."], "structure": {"cell": {"a": 9.953, "c": 5.833}, "sites": [["Rb", "8i", 0.3063, 0, 0], ["Au", "8h", 0.3506, 0.3506, 0], ["O", "8j", 0.2116, 0.5, 0]], "relaxed_in": "r²SCAN", "starting_structure": "a calculated one from the Materials Project"}, "values": {"sites": {"Rb": {"Vzz_1e21_V_per_m2": 5.87, "asymmetry": 0.79, "isotope": "87Rb", "quadrupole_coupling_size_MHz": 18.9, "highest_NQR_line_MHz": 10.4}, "Au": {"Vzz_1e21_V_per_m2": -43.5, "asymmetry": 0.15, "Vzz_axis": "at right angles to c (towards a neighbouring O)", "isotope": "197Au", "quadrupole_coupling_size_MHz": 576, "highest_NQR_line_MHz": 289}, "O": {"Vzz_1e21_V_per_m2": -11.7, "asymmetry": 0.28, "isotope": "17O", "quadrupole_coupling_size_MHz": 7.24, "highest_NQR_line_MHz": 2.14}}}, "ground_state": {"method": "r²SCAN", "program": "dft", "energy_above_hull_meV_per_atom": 0, "magnetic_order": "none"}, "notes_on_the_results": {"notes": ["By Löwdin's projections in the DFT code, Au's d orbitals hold 9.54 electrons, and dxy + dx²−y² − (dxz + dyz)/2 − dz² is +0.43, with z along the axis of Vzz. These counts move charge from anions to cations, so they compare only between sites with like neighbours, and to about 0.03 electron. A positive imbalance makes Vzz more positive, but uneven p orbitals, which aren't counted, often outweigh it.", "The gradient at Au is less sure than the known error says. Those of linear gold(I) were 11 to 38% too small, and those of square-planar gold(III) up to 1.9 mm/s off, most of all where the measured one is near zero."]}, "run_times": {"this_property": ["r²SCAN single point with electric field gradients (12 atoms, 160 k-points): 13 s on 4 vCPUs (Intel Xeon).", "r²SCAN single point (12 atoms, 160 k-points): 18 s on 4 vCPUs (AMD EPYC).", "Together these used 2.1 vCPU-minutes."]}}